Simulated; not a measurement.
{"formula": "RhNb3Se6", "space_group": "P6_322", "property": "band gap", "method": {"name": "HSE06, without phonons or spin–orbit coupling", "program": "dft", "known_error": "In our tests HSE06 closed several narrow gaps, of up to 0.3 eV, and an optical one of 0.75 eV. A zero can also be false where the real crystal has a lower symmetry."}, "notes": ["The calculation keeps the crystal's symmetry, so it could miss a gap that needs orbitals or charges to order, or atoms to pair."], "values": {"band_gap_eV": 0.0}, "structure": {"cell": {"a": 6.042, "c": 12.601}, "sites": [["Rh", "2c", "1/3", "2/3", 0.25], ["Nb", "2a", 0, 0, 0], ["Nb", "4f", "1/3", "2/3", 0.5008], ["Se", "12i", 0.0045, 0.3331, 0.8681]], "relaxed_in": "r²SCAN", "starting_structure": "a calculated one from the Materials Project"}, "ground_state": {"method": "r²SCAN", "program": "dft", "energy_above_hull_meV_per_atom": 26, "band_gap_eV": 0.0, "magnetic_order": "none"}, "run_times": {"this_property": ["HSE06 single point with band energies (20 atoms, 75 k-points, bands at 12 k-points): 2.2 min on 32 vCPUs (AMD EPYC).", "HSE06 single point (20 atoms, 75 k-points): 2.9 min on 16 vCPUs (AMD EPYC).", "Together these used 2.0 vCPU-hours."]}}